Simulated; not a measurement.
{"series": "Ions by the loss of Cl from IrH₃₋ₙClₙ, in the gas", "what_changes": "the number of H ligands that Cl replaces, n", "about": "These values are gathered from the members' own records, and the series may have further members that aren't given here. A pair of members is compared in the methods that have both. The methods disagree on it if two put it in opposite orders, each by more than any stated margin, and it's otherwise too close to tell if one is within that margin. Signs are counted likewise. A percentage is null where the mean size is within the margin. Agreement between methods doesn't show that they're right.", "quantities": [{"quantity": "the threshold at 0 K of dissociative attachment, with the electron on what is lost, in eV", "methods_and_checks": ["A threshold is the least energy that an electron has to bring for the parts at rest, with no barrier or resonance calculated, and a negative one means that the step gives out energy. Single points in PySCF, in a triple-zeta basis with diffuse functions (quadruple zeta for CCSD(T)), on ωB97X-D3(BJ) structures, with a shared spin–orbit shift and, unless the value is vertical, zero-point energy. A member may never have been made. Each ion has the lowest form that any start reached. Other isomers weren't searched for, and may lie lower. Thresholds of attachment aren't checked against measurements."], "members": [{"member": "e⁻ + IrH2Cl → IrH2 + Cl⁻", "ωB97M-V": -0.17, "PBE0-D3(BJ)": -0.1, "r²SCAN-D4": -0.03, "B2GP-PLYP-D3(BJ)": -0.1, "CCSD(T)": -0.14}, {"member": "e⁻ + IrHCl2 → IrHCl + Cl⁻", "ωB97M-V": 0.12, "PBE0-D3(BJ)": 0.34, "r²SCAN-D4": 0.55, "B2GP-PLYP-D3(BJ)": 0.26, "CCSD(T)": 0.25}, {"member": "e⁻ + IrCl3 → IrCl2 + Cl⁻", "ωB97M-V": -1.25, "PBE0-D3(BJ)": -0.95, "r²SCAN-D4": -0.84, "B2GP-PLYP-D3(BJ)": -1.02, "CCSD(T)": -1.13}], "agreement": {"margin": 0.05, "all methods": {"on_each_member's_sign": {"agree": 2, "disagree": 0, "too_close_to_tell": 1}, "on_each_pair's_order": {"agree": 3, "disagree": 0}}, "PBE0-D3(BJ) against ωB97M-V": {"on_each_member's_sign": {"agree": 3, "disagree": 0}, "on_each_pair's_order": {"agree": 3, "disagree": 0}, "mean_difference": 0.197, "mean_absolute_difference_as_percent_of_the_mean_size": 38.3, "mean_absolute_difference_in_changes_between_members_as_percent_of_their_mean_size": 16.8}, "r²SCAN-D4 against ωB97M-V": {"on_each_member's_sign": {"agree": 2, "disagree": 0, "too_close_to_tell": 1}, "on_each_pair's_order": {"agree": 3, "disagree": 0}, "mean_difference": 0.327, "mean_absolute_difference_as_percent_of_the_mean_size": 63.6, "mean_absolute_difference_in_changes_between_members_as_percent_of_their_mean_size": 21.2}, "B2GP-PLYP-D3(BJ) against ωB97M-V": {"on_each_member's_sign": {"agree": 3, "disagree": 0}, "on_each_pair's_order": {"agree": 3, "disagree": 0}, "mean_difference": 0.147, "mean_absolute_difference_as_percent_of_the_mean_size": 28.6, "mean_absolute_difference_in_changes_between_members_as_percent_of_their_mean_size": 11.7}, "CCSD(T) against ωB97M-V": {"on_each_member's_sign": {"agree": 3, "disagree": 0}, "on_each_pair's_order": {"agree": 3, "disagree": 0}, "mean_difference": 0.0933, "mean_absolute_difference_as_percent_of_the_mean_size": 18.2, "mean_absolute_difference_in_changes_between_members_as_percent_of_their_mean_size": 7.3}}}, {"quantity": "the threshold at 0 K of dissociative ionisation, in eV", "methods_and_checks": ["A threshold is the least energy that an electron has to bring for the parts at rest, with no barrier or resonance calculated, and a negative one means that the step gives out energy. Single points in PySCF, in a triple-zeta basis with diffuse functions (quadruple zeta for CCSD(T)), on ωB97X-D3(BJ) structures, with a shared spin–orbit shift and, unless the value is vertical, zero-point energy. A member may never have been made. Each ion has the lowest form that any start reached. Other isomers weren't searched for, and may lie lower. The check that follows covers only the members that are marked as within it. On 16 measured thresholds of dissociative ionisation (of halomethanes, three hydrides and three carbonyls), ωB97M-V is off by a mean of 0.25 eV (2.1%), which passes the limit of 3% that was set beforehand, as do its trends."], "members": [{"member": "e⁻ + IrH2Cl → IrH2⁺ + Cl + 2 e⁻", "ωB97M-V": 12.15, "PBE0-D3(BJ)": 12.19, "r²SCAN-D4": 12.35, "B2GP-PLYP-D3(BJ)": 12.21, "CCSD(T)": 12.16}, {"member": "e⁻ + IrHCl2 → IrHCl⁺ + Cl + 2 e⁻", "ωB97M-V": 12.76, "PBE0-D3(BJ)": 12.83, "r²SCAN-D4": 13.04, "B2GP-PLYP-D3(BJ)": 12.81, "CCSD(T)": 12.81}, {"member": "e⁻ + IrCl3 → IrCl2⁺ + Cl + 2 e⁻", "ωB97M-V": 12.41, "PBE0-D3(BJ)": 12.34, "r²SCAN-D4": 12.45, "B2GP-PLYP-D3(BJ)": 12.38, "CCSD(T)": 12.37}], "agreement": {"margin": 0.05, "all methods": {"on_each_member's_sign": {"agree": 3, "disagree": 0}, "on_each_pair's_order": {"agree": 3, "disagree": 0}}, "PBE0-D3(BJ) against ωB97M-V": {"on_each_member's_sign": {"agree": 3, "disagree": 0}, "on_each_pair's_order": {"agree": 3, "disagree": 0}, "mean_difference": 0.0133, "mean_absolute_difference_as_percent_of_the_mean_size": 0.5, "mean_absolute_difference_in_changes_between_members_as_percent_of_their_mean_size": 23.0}, "r²SCAN-D4 against ωB97M-V": {"on_each_member's_sign": {"agree": 3, "disagree": 0}, "on_each_pair's_order": {"agree": 3, "disagree": 0}, "mean_difference": 0.173, "mean_absolute_difference_as_percent_of_the_mean_size": 1.4, "mean_absolute_difference_in_changes_between_members_as_percent_of_their_mean_size": 39.3}, "B2GP-PLYP-D3(BJ) against ωB97M-V": {"on_each_member's_sign": {"agree": 3, "disagree": 0}, "on_each_pair's_order": {"agree": 3, "disagree": 0}, "mean_difference": 0.0267, "mean_absolute_difference_as_percent_of_the_mean_size": 0.4, "mean_absolute_difference_in_changes_between_members_as_percent_of_their_mean_size": 14.8}, "CCSD(T) against ωB97M-V": {"on_each_member's_sign": {"agree": 3, "disagree": 0}, "on_each_pair's_order": {"agree": 3, "disagree": 0}, "mean_difference": 0.00667, "mean_absolute_difference_as_percent_of_the_mean_size": 0.3, "mean_absolute_difference_in_changes_between_members_as_percent_of_their_mean_size": 14.8}}}, {"quantity": "the threshold at 0 K of dissociative attachment, with the electron on what remains, in eV", "methods_and_checks": ["A threshold is the least energy that an electron has to bring for the parts at rest, with no barrier or resonance calculated, and a negative one means that the step gives out energy. Single points in PySCF, in a triple-zeta basis with diffuse functions (quadruple zeta for CCSD(T)), on ωB97X-D3(BJ) structures, with a shared spin–orbit shift and, unless the value is vertical, zero-point energy. A member may never have been made. Each ion has the lowest form that any start reached. Other isomers weren't searched for, and may lie lower. Thresholds of attachment aren't checked against measurements."], "members": [{"member": "e⁻ + IrH2Cl → IrH2⁻ + Cl", "note": "The methods disagree on the spin of IrH2⁻: the triplet is lower in ωB97M-V, by up to 0.03 eV. The relaxed IrH2⁻ is taken as the singlet in every method. ωB97M-V is 0.37 eV from CCSD(T) for this value, so the main value is unsure.", "ωB97M-V": 2.68, "PBE0-D3(BJ)": 2.6, "r²SCAN-D4": 2.63, "B2GP-PLYP-D3(BJ)": 2.39, "CCSD(T)": 2.3}, {"member": "e⁻ + IrHCl2 → IrHCl⁻ + Cl", "ωB97M-V": 0.98, "PBE0-D3(BJ)": 1.26, "r²SCAN-D4": 1.45, "B2GP-PLYP-D3(BJ)": 1.07, "CCSD(T)": 1.05}, {"member": "e⁻ + IrCl3 → IrCl2⁻ + Cl", "ωB97M-V": -0.7, "PBE0-D3(BJ)": -0.37, "r²SCAN-D4": -0.15, "B2GP-PLYP-D3(BJ)": -0.57, "CCSD(T)": -0.67}], "agreement": {"margin": 0.05, "all methods": {"on_each_member's_sign": {"agree": 3, "disagree": 0}, "on_each_pair's_order": {"agree": 3, "disagree": 0}}, "PBE0-D3(BJ) against ωB97M-V": {"on_each_member's_sign": {"agree": 3, "disagree": 0}, "on_each_pair's_order": {"agree": 3, "disagree": 0}, "mean_difference": 0.177, "mean_absolute_difference_as_percent_of_the_mean_size": 15.8, "mean_absolute_difference_in_changes_between_members_as_percent_of_their_mean_size": 12.1}, "r²SCAN-D4 against ωB97M-V": {"on_each_member's_sign": {"agree": 3, "disagree": 0}, "on_each_pair's_order": {"agree": 3, "disagree": 0}, "mean_difference": 0.323, "mean_absolute_difference_as_percent_of_the_mean_size": 24.5, "mean_absolute_difference_in_changes_between_members_as_percent_of_their_mean_size": 17.8}, "B2GP-PLYP-D3(BJ) against ωB97M-V": {"on_each_member's_sign": {"agree": 3, "disagree": 0}, "on_each_pair's_order": {"agree": 3, "disagree": 0}, "mean_difference": -0.0233, "mean_absolute_difference_as_percent_of_the_mean_size": 11.7, "mean_absolute_difference_in_changes_between_members_as_percent_of_their_mean_size": 12.4}, "CCSD(T) against ωB97M-V": {"on_each_member's_sign": {"agree": 3, "disagree": 0}, "on_each_pair's_order": {"agree": 3, "disagree": 0}, "mean_difference": -0.0933, "mean_absolute_difference_as_percent_of_the_mean_size": 11.0, "mean_absolute_difference_in_changes_between_members_as_percent_of_their_mean_size": 13.3}}}]}